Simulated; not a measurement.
{"formula": "FeSi", "space_group": "P2_13", "property": "relaxed structure and ground state", "method": {"name": "LDA", "program": "dft", "in_general": "The crystal is relaxed with density functional theory in a plane-wave PAW code, using LDA, the local density approximation, with spin. DFT starts from a learned potential's guess (PET-MAD or PET-OMat) where that lies near the starting structure, and from the starting structure too where the guess goes far. A few collinear magnetic orders are tried wherever a moment survives, and the relaxation keeps the starting symmetry unless such an order lowers it. All this is at 0 K, for perfectly ordered crystals, without zero-point energy, spin–orbit coupling, a Hubbard U or long-range dispersion forces.", "caveats": ["Its PAW files were made for PBE, and in tests two programs' LDA formation energies typically differed by 0.01 eV per atom, and by 0.02 in oxides."]}, "values": {"volume_Å3_per_atom": 10.42, "density_g_per_cm3": 6.69, "formation_energy_eV_per_atom": -0.627, "band_gap_eV": 0.12, "least_direct_gap_eV": 0.15, "magnetic_order": "none"}, "structure": {"cell": {"a": 4.369}, "sites": [["Fe", "4a", 0.1131, 0.1131, 0.1131], ["Si", "4a", 0.4091, 0.4091, 0.4091]], "relaxed_in": "LDA", "starting_structure": "a calculated one from the Materials Project", "before_relaxation": {"space_group": "P2_13", "cell": {"a": 4.402}, "sites": [["Fe", "4a", 0.1131, 0.1131, 0.1131], ["Si", "4a", 0.4087, 0.4087, 0.4087]]}}, "notes_on_the_results": {"notes": ["Relaxed FeSi: space group P2_13, 8 atoms in the primitive cell, 10.42 Å³ per atom, 6.69 g/cm³", "Neighbours: Fe has 7 Si (1 at 2.24, 3 at 2.27 and 3 at 2.45 Å) and 6 Fe at 2.68 Å. Si has 7 Fe (1 at 2.24, 3 at 2.27 and 3 at 2.45 Å). The shortest Si–Si distance is 2.71 Å.", "Formation energy: −0.627 eV per atom, from hcp Fe (space group P6_3/mmc; LDA puts this form 160 meV per atom lower than bcc Fe) and Si (space group Fd-3m).", "Magnetism: no moments. No lower state came from starting with parallel or opposed spins.", "Band gap (LDA): 0.12 eV, indirect, from a point near k = (0.29, 0.1, 0.1) to a point near k = (0.33, 0, 0.22). At their nearest, the two edges' k-points lie 0.23 Å⁻¹ apart. The least direct gap is 0.15 eV, at a point near k = (0.38, 0.14, 0.05). Here k is in the reciprocal axes of the conventional cell."]}, "run_times": {"this_calculation": ["LDA single point, 15 runs: from 2 s (8 atoms, 128 k-points, light settings) to 2.5 min (8 atoms, 432 k-points, spin-polarised, light settings) on 4 vCPUs (Intel Xeon), summing to 12 min.", "LDA single point, 2 runs (16 atoms, 216 k-points, spin-polarised, light settings): 55 s to 1.7 min each on 16 vCPUs (Intel Xeon).", "LDA relaxation (8 atoms, 250 k-points, 4 steps): 12 s on 4 vCPUs (Intel Xeon).", "LDA single point with band energies, 3 runs (8 atoms, 250 k-points): from 4 s (bands at 19 k-points) to 18 s (bands at 100 k-points) on 4 vCPUs (Intel Xeon), summing to 27 s.", "Together these used 92 vCPU-minutes."]}}